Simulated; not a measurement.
{"formula": "CrO2", "space_group": "P4_2/mnm", "property": "sound speeds, the Debye temperature, and rough estimates of the thermal conductivity", "method": {"name": "Christoffel's equation for sound, starting from the crystal as relaxed in vdW-DF3-opt2", "program": "VASP 6.6.1", "run_in": "vdW-DF3-opt2", "by_quantity": ["Debye temperature, longitudinal speed of sound, transverse speed of sound: vdW-DF3-opt2, from the elastic constants"], "in_general": "The elastic constants, from strained cells in the ground state's own method, give the speeds and the Debye temperature. Cahill's model gives the conductivity of a glass, and Slack's formula a rough one for the crystal, with no scattering calculated and the anharmonicity guessed from Poisson's ratio. In our test on 51 measured crystals, with r²SCAN's elastic constants, Slack's was typically off by a factor of 2.6, either way. The ground state's own program gives the stresses. Our own scripts fit the elastic constants to them, and apply the published formulas.", "caveats": ["The ground state's runs didn't search the filling of the open d or f shell, so a state of lower energy, perhaps with a gap, may have been missed."]}, "structure": {"cell": {"a": 4.412, "c": 2.906}, "sites": [["Cr", "2a", 0, 0, 0], ["O", "4f", 0.3031, 0.3031, 0]], "relaxed_in": "vdW-DF3-opt2", "starting_structure": "a measured one from the Crystallography Open Database"}, "values": {"longitudinal_sound_speed_of_a_polycrystal_in_km/s": 9.03, "shear_sound_speed_of_a_polycrystal_in_km/s": 4.84, "Debye_mean_of_the_sound_speeds_in_km/s": 5.29, "highest_sound_speed_in_any_direction_in_km/s": 10.1, "lowest_sound_speed_in_any_direction_in_km/s": 2.74, "acoustic_impedance_of_a_polycrystal_in_MRayl": 44.5, "Debye_temperature_from_the_elastic_constants_in_K": 746, "least_lattice_thermal_conductivity_at_300_K_by_Cahill's_model_in_W/(m_K)": 1.59, "lattice_thermal_conductivity_at_300_K_by_Slack's_formula_in_W/(m_K)": null}, "notes_on_the_results": {"notes": ["Sound, from the elastic constants by VASP's vdW-DF3-opt2: in a polycrystal 9.03 km/s lengthwise and 4.84 in shear, from a bulk modulus of 248 GPa, a shear modulus of 115 GPa and a density of 4.93 g/cm³. Its acoustic impedance is 44.5 MRayl.", "The three waves' speeds in km/s are 7.86, 6.91 and 5.30 along a; 9.94, 5.30 and 5.30 along c. Over all directions they range from 2.74 to 10.10.", "Debye temperature: 746 K, from a mean speed of 5.29 km/s, which is over the single crystal's directions and weights the slowest waves most.", "Cahill's model gives 1.59 W/(m K) at 300 K for the conductivity that its lattice would have as a glass, which is roughly the least that it could have.", "In vdW-DF3-opt2 it is a metal, whose electrons carry and scatter heat, so Slack's estimate is left out."]}, "run_times": {"this_calculation": ["The learned potential PET-OMat, finite-difference Hessian to precondition DFT's relaxation, 5 runs (6 atoms): 12 s each on 4 vCPUs (AMD EPYC), summing to 60 s.", "VASP, vdW-DF3-opt2 relaxation in a fixed cell for the elastic constants, 5 runs (6 atoms, 5,175 k-points, spin-polarised): from 4.4 min (1 step) to 70 min (5 steps) on 16 vCPUs, summing to 2.7 h.", "Together these used 43 vCPU-hours."]}}